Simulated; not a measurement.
{"formula": "Cr2TiO4", "space_group": "I4_1/amd", "property": "effective masses", "method": {"name": "r²SCAN+U without spin–orbit coupling or phonons, as the bare bands' conductivity masses, averaged over each edge's carriers at 300 K", "program": "The DFT code and BoltzTraP2 26.3.1"}, "notes": ["A carrier's mass is the harmonic mean over directions.", "The distance to the next band is the least at one k-point, among the states within 0.1 eV of the edge.", "The moments are held in their order, which a real crystal may have lost at 300 K. Another order, even of nearly the same energy, can halve or double a heavy mass.", "These masses can depend strongly on the U, and with the same U two codes differed by a quarter in one of our tests. Real carriers in such a crystal may hop as small polarons, which are left out.", "The remaining notes are on the crystal's structure and ground state.", "In our tests on oxides, the gap in r²SCAN with a U missed measured ones by 0.5 eV on average, and was about as often too wide as too narrow.", "r²SCAN+U can choose the wrong magnetic order, or give one to a crystal that really has none."], "caution": "Some of these results are doubtful; see the notes after them.", "values": {"electron_mass_mₑ": 1.9, "electron_masses_by_direction_mₑ": {"in the ab plane": 1.6, "along c": 2.9}, "electron_density_of_states_mass_mₑ": 1.9, "effective_density_of_conduction_states_at_300_K_per_cm3": 6.5e+19, "distance_to_the_next_conduction_band_of_its_spin_eV": 0.08, "hole_mass_mₑ": 4.2, "hole_masses_by_direction_mₑ": {"in the ab plane": 9.8, "along c": 1.9}, "hole_density_of_states_mass_mₑ": 4.6, "effective_density_of_valence_states_at_300_K_per_cm3": 2.5e+20, "distance_to_the_next_valence_band_of_its_spin_eV": 0.21}, "structure": {"origin_choice": 2, "cell": {"a": 5.754, "c": 10.396}, "sites": [["Cr", "8c", 0, 0, 0], ["Ti", "4b", 0, 0.25, 0.375], ["O", "16h", 0, 0.0107, 0.7263]], "relaxed_in": "r²SCAN+U (U = 1 eV on Cr and 1.4 eV on Ti)", "starting_structure": "a calculated one from the Open Quantum Materials Database"}, "ground_state": {"method": "r²SCAN+U", "program": "dft", "energy_above_hull_meV_per_atom": 113, "magnetic_order": "antiferromagnetic"}, "notes_on_the_results": {"notes": ["The gap of these bands, 1.60 eV, is well under HSE06's, 2.75, but HSE06 can overstate the gaps of such compounds, so either may be the nearer.", "The magnetic cell is twice as large as the crystal's primitive cell. That folds the bands, so the next band can be the same one, brought from another wavevector.", "The remaining notes are on the crystal's structure and ground state.", "The lowest calculated mixture of competing phases rests on the fitted energy of Cr, with which that metal's compounds are usually off by 0.1 eV for each of its atoms, and seldom by over 0.3. Alloys and other metal-rich compounds of Cr are left out in r²SCAN+U, and one of them might lower the mixture.", "In its magnetic order, a distortion shifts atoms by up to 0.02 Å, which is averaged out in the structure that is given."], "on_the_method": {"known_error": "We have no test on magnets or on bands as narrow as its holes', whose masses depend strongly on the functional and the U, and whose real carriers often hop as small polarons."}}, "run_times": {"this_property": ["r²SCAN+U single point with band energies, 6 runs (28 atoms, 128 k-points, spin-polarised): from 38 s (bands at 24 k-points) to 3.7 min (bands at 320 k-points) on 16 vCPUs (AMD EPYC), summing to 13 min.", "BoltzTraP2, band interpolation and Boltzmann transport (28 atoms, 12 bands, 378 irreducible k-points): 11 s on 4 vCPUs (AMD EPYC).", "Together these used 3.4 vCPU-hours."]}}